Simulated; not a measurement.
{"formula": "Hf5Ge0.75Sn2.25", "space_group": "P6_3/mcm", "property": "random alloy", "of": {"alloy": "Hf5(Ge1-xSnx)3", "x": 0.75}, "method": {"name": "r²SCAN on a special quasirandom cell of 64 atoms, at 0 K and without the entropy of mixing", "program": "The DFT code, and icet 4.0 for the arrangement", "known_error": "We have no test on such alloys, and in our tests on eight alloys of two metals, the mixing energy missed the measured or fitted one by 17 meV per atom on average, and by 48 in Cu–Au."}, "notes": ["Neither end member was found to have moments, and the cell was calculated without spin.", "The distances are means over each shared site's 11 nearest atoms.", "r²SCAN puts grey tin, the reference for Sn, about 0.1 eV per atom too far below white tin, the metal (against the real difference in Mehl et al., arXiv:2010.07168). So a metal's formation energy can be about 0.1 eV too high for each Sn atom, as our fit to measured intermetallics also finds, with a wide scatter. That changes its energy above the hull only where elemental Sn is a competing phase."], "structure": {"cell": {"a": 8.299, "c": 5.669}, "sites": [["Hf", "4d", "1/3", "2/3", 0], ["Hf", "6g", 0.2477, 0, 0.25], [{"Ge": 0.25, "Sn": 0.75}, "6g", 0.6085, 0, 0.25]], "relaxed_in": "r²SCAN", "starting_structure": "one between the relaxed Hf5Ge3 and Hf5Sn3, both begun in the structure of Hf5Ge3, which is a calculated one from the Materials Project"}, "values": {"mixing_energy_meV_per_atom": 15.5, "interaction_parameter_eV_per_shared_site": 0.22, "formation_energy_eV_per_atom": -0.493, "density_g_per_cm3": 11.92, "volume_Å3_per_atom": 21.13, "volume_above_vegards_law_percent": 0.2, "mean_nearest_neighbour_distances_Å": {"Hf–Ge": 2.88, "Hf–Sn": 2.97, "Ge–Ge": 3.39, "Ge–Sn": 3.39, "Sn–Sn": 3.34}}, "ground_state": {"method": "r²SCAN", "program": "dft", "energy_above_hull_meV_per_atom": 27}, "notes_on_the_results": {"notes": ["Among measured and predicted phases the hull is of Hf5Sn3 (P6_3/mcm), Hf2Ge (I4/mcm) and Hf5Sn3Ge (P6_3/mcm), and lies 12 meV per atom below the end members in this structure, from which the mixing energy is taken.", "The mixing energy takes the end members on the cell's own k-points, and would be 15.2 meV per atom with them on their usual meshes. In our tests on small cells of metals, the k-points left errors of up to 4 meV per atom in the mixing energy.", "The structure is the supercell's average, in Hf5Ge3's symmetry, and the atoms lie up to 0.18 Å from its sites. A learned potential took the relaxation's first steps, and DFT finished it.", "The formation energy is relative to hcp Hf, diamond Ge and grey Sn."]}, "run_times": {"this_property": ["r²SCAN single point, 11 runs (16 atoms): from 15 s (200 k-points, light settings) to 2.1 min (175 k-points, spin-polarised, light settings) on 4 vCPUs, summing to 9.3 min.", "r²SCAN single point (32 atoms, 100 k-points, spin-polarised, light settings): 88 s on 16 vCPUs (AMD EPYC).", "r²SCAN single point (32 atoms, 126 k-points, spin-polarised, light settings): 5 s on one H100 GPU.", "r²SCAN relaxation (16 atoms, 175 k-points, 5 steps): 28 s on 4 vCPUs (AMD EPYC).", "r²SCAN single point with band energies (16 atoms, 175 k-points, bands at 96 k-points): 55 s on 4 vCPUs (Intel Xeon 6975P-C).", "r²SCAN single point with density of states (16 atoms, 96 k-points, 768-point k-mesh for the density of states): 43 s on 4 vCPUs (Intel Xeon 6975P-C).", "r²SCAN+SOC single point with density of states (16 atoms, 96 k-points, 768-point k-mesh for the density of states): 2.4 min on 4 vCPUs (AMD EPYC 9R45).", "The learned potential PET-MAD, first guess at the structure, which DFT may not use (16 atoms): 13 s on 4 vCPUs (AMD EPYC).", "r²SCAN single point, 7 runs (16 atoms): from 31 s (150 k-points, light settings) to 3.0 min (300 k-points) on 4 vCPUs (Intel Xeon), summing to 9.6 min.", "r²SCAN single point (64 atoms, 75 k-points): 15 min on 16 vCPUs (Intel Xeon).", "r²SCAN relaxation, 2 runs (4 steps): 16 s (16 atoms, 175 k-points) and 8.5 min (64 atoms, 36 k-points) on 16 vCPUs (Intel Xeon).", "r²SCAN single point with band energies (16 atoms, 175 k-points, bands at 78 k-points): 29 s on 16 vCPUs (Intel Xeon).", "The learned potential PET-MAD, relaxations of the shaken end members, with the choice of their supercell, 2 runs: 36 s (64 atoms) and 40 s (80 atoms) on 4 vCPUs (AMD EPYC).", "HSE06 single point with band energies, 2 runs (16 atoms, 80 k-points, bands at 7 k-points): 2.0 to 2.6 min each on 32 vCPUs (Intel Xeon).", "icet and the learned potential PET-MAD, search for a special quasirandom structure, and its relaxation to start DFT from (64 atoms): 42 s on 4 vCPUs (AMD EPYC).", "Together these used 11 vCPU-hours and 5 s of an H100.", "Of these, the runs added for a random alloy's supercell (methods run: r²SCAN, a learned potential, HSE06) used 11 vCPU-hours and 5 s of an H100.", "A calculation may also rest on runs that weren't added for it.", "Its runs, timed or not, include those on its pure end members."]}}